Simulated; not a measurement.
{"formula": "Rb2GeO2S", "space_group": "P-1", "property": "band gap", "method": {"name": "HSE06, without phonons or spin–orbit coupling, but for the values that name the coupling", "program": "dft", "known_error": "In our tests on crystals other than halides to which it gave 4 to 6 eV, HSE06 missed 14 measured band gaps by 0.4 eV on average, nearly always too narrow, and 28 edges of absorption by as much, either way."}, "notes": ["Coordinates of k are in the reciprocal axes of the conventional cell."], "caution": "The crystal's structure or ground state is in some doubt; see the notes after the results.", "values": {"band_gap_eV": 4.18, "gap_type": "indirect, but nearly direct", "valence_top_at": "zone-boundary point k = (0.5, 0.5, 0)", "conduction_bottom_at": "Γ", "least_direct_gap_eV": 4.2, "least_direct_gap_at": "Γ", "band_gap_with_spin_orbit_eV": 4.18}, "structure": {"cell": {"a": 6.783, "b": 6.643, "c": 7.242, "alpha": 74.01, "beta": 68.94, "gamma": 70.52}, "sites": [["Rb", "2i", 0.1096, 0.143, 0.2047], ["Rb", "2i", 0.4129, 0.5562, 0.2635], ["Ge", "2i", 0.3786, 0.0283, 0.6872], ["O", "2i", 0.3705, 0.8992, 0.4949], ["O", "2i", 0.436, 0.839, 0.8874], ["S", "2i", 0.1161, 0.3183, 0.7306]], "relaxed_in": "r²SCAN", "starting_structure": "a calculated one from the Open Quantum Materials Database"}, "ground_state": {"method": "r²SCAN", "program": "dft", "energy_above_hull_meV_per_atom": 14, "band_gap_eV": 3.47, "magnetic_order": "none"}, "notes_on_the_results": {"notes": ["Spin–orbit coupling doesn't change the gap in r²SCAN on this structure, and so is taken not to change HSE06's.", "The remaining notes are on the crystal's structure and ground state.", "The crystal's relaxation moved far from the starting structure."]}, "run_times": {"this_property": ["HSE06 single point with band energies (12 atoms, 3×3×3 k-mesh, bands at 7 k-points): 20 s on 16 vCPUs (Intel Xeon).", "r²SCAN+SOC single point with band energies (12 atoms, 36 k-points, with a search for the band edges over many further k-points): 22 s on 16 vCPUs (Intel Xeon).", "Together these used 11 vCPU-minutes.", "Of these, the runs added for a study of the band edges with spin–orbit coupling (methods run: r²SCAN+SOC) used 5.9 vCPU-minutes.", "A calculation may also rest on runs that weren't added for it."]}}